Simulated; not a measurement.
{"formula": "Sc5Ni2Sb", "space_group": "I4/mcm", "property": "Bader charges", "method": {"name": "r²SCAN, with Bader's analysis of the density", "program": "our DFT code", "known_error": "In our tests on over 100 crystals, our DFT code's and VASP's mean charges of an element differed by 0.01 e in the median, and by about 0.3 e at most, in perchlorates, where our DFT code's match a calculation with all the electrons."}, "notes": ["Sites are numbered by element in the order of the structure's list, and are given only where an element's atoms differ by 0.05 e or more.", "A Bader charge is not an oxidation state: in a salt it's usually smaller, and in an alloy it also counts how the atoms share the space.", "Our own script averages the atoms' charges, and gives any maximum of the density on a bond between two like atoms of a non-metal or metalloid to those atoms.", "Electrons between the atoms, as in an electride, count as an atom's unless the density has a maximum there.", "The values leave out spin–orbit coupling."], "caution": "The crystal's structure or ground state is in some doubt; see the notes after the results.", "structure": {"cell": {"a": 7.128, "c": 12.485}, "sites": [["Sc", "4c", 0, 0, 0], ["Sc", "16l", 0.1556, 0.6556, 0.137], ["Ni", "8h", 0.3683, 0.8683, 0], ["Sb", "4a", 0, 0, 0.25]], "relaxed_in": "r²SCAN", "starting_structure": "a calculated one, made by putting other elements into a structure from the Materials Project or the Crystallography Open Database and relaxing it with the learned potential PET-OMat"}, "values": {"mean_charges_e": {"Sc": 1.3, "Ni": -2.14, "Sb": -2.22}, "charges_of_unlike_sites_e": {"Sc1": 1.35, "Sc2": 1.29}, "mean_basin_volumes_Å3": {"Sc": 13.7, "Ni": 25.7, "Sb": 38.8}}, "ground_state": {"method": "r²SCAN", "program": "our DFT code", "energy_above_hull_meV_per_atom": 15, "magnetic_order": "ferromagnetic", "kind_of_order_is_decided_in_this_method": false}, "notes_on_the_results": {"notes": ["The remaining notes are on the crystal's structure and ground state.", "The magnetic order is undecided, since the lowest states are too close to rank with confidence. DFT often gives a metal weak moments that the real one lacks, so this one's may not be real."]}, "run_times": {"this_property": ["Our DFT code, r²SCAN single point with Bader charges (16 atoms, 288 k-points, spin-polarised): 43 s on 16 vCPUs (AMD EPYC)."]}}